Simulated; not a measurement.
{"formula": "Zr5Rh", "space_group": "P4/mmm", "property": "orbital make-up of the electronic states", "method": {"name": "r²SCAN, with Löwdin's projections of the states", "program": "our DFT code", "known_error": "In our tests on 61 crystals, our DFT code and VASP agreed within 0.05 eV on a centre and 1 point on a share nine times in ten, but another choice of orbitals often changes a share by 10 to 60% of itself, and typically moves a centre by 0.1 eV, or by 0.3 for an early metal's d and 0.7 for a metal's p."}, "notes": ["Our DFT code projects the states on free atoms' orbitals, made orthogonal by Löwdin's method, and our own script averages over energy, so counts and shares are approximate.", "A shell's centre is the mean energy of the middle 80% of its filled states, over all its element's atoms, and its marks are the means around their 10% and 90% points. Its count includes its share of the bonds, so a formally empty shell has one too.", "Energies are from the Fermi level, and states are counted down to −12 eV, or −17 for Zr 4d. A shell may have gaps between its marks, so its centre is a mean and needn't be a level. Weight in a distant band can pull a mark far out, and the centre too.", "Densities of states are of both spins, and are converged to about 5%, except beside narrow peaks and in dips. Those at the Fermi level are averaged over about 0.1 eV, so beside a steep edge they take in its tail.", "The rest of the states lies in shells that aren't named, such as most elements' outer s, or in no orbital, as between the atoms. Most metals' empty p shells aren't projected on, so their neighbours' counts and shares take in part of that weight."], "values": {"filled_shells": {"Zr 4d": {"electrons_per_atom": 3.1, "centre_eV": -1.54, "lower_mark_eV": -3.4, "upper_mark_eV": -0.3}, "Rh 4d": {"electrons_per_atom": 8.3, "centre_eV": -3.06, "lower_mark_eV": -4.1, "upper_mark_eV": -1.3}}, "states_at_the_fermi_level_per_eV_per_atom": 1.01, "mean_states_per_eV_per_atom_in_ranges_from_the_fermi_level": {"−1.5 to 0 eV": 1.11, "−0.3 to 0 eV": 0.99, "0 to 0.3 eV": 1.01, "0 to 1.5 eV": 1.13}, "shares_at_the_fermi_level_percent": {"Zr 4d": 77, "Rh 4d": 9, "the rest": 14}, "states_at_the_fermi_level_per_eV_per_atom_of_its_element": {"Zr 4d": 0.94, "Rh 4d": 0.53}}, "structure": {"cell": {"a": 3.293, "c": 11.802}, "sites": [["Zr", "1a", 0, 0, 0], ["Zr", "2g", 0, 0, 0.3625], ["Zr", "2h", 0.5, 0.5, 0.1854], ["Rh", "1d", 0.5, 0.5, 0.5]], "relaxed_in": "r²SCAN", "starting_structure": "a calculated one from the Alexandria database"}, "ground_state": {"method": "r²SCAN", "program": "our DFT code", "energy_above_hull_meV_per_atom": 31, "magnetic_order": "none"}, "notes_on_the_results": {"notes": ["Within 1.5 eV of the Fermi level the density of states, per eV and atom and averaged over about 0.1 eV, is highest (1.64) at +1.35 eV. Within 1.5 eV of the Fermi level it is lowest (0.84) at +1.00 eV."]}, "run_times": {"this_property": ["Our DFT code, r²SCAN single point with density of states (6 atoms, 363 k-points, 2,400-point k-mesh for the density of states): 32 s on 4 vCPUs (AMD EPYC)."]}}